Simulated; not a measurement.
{"formula": "CsK2TlBr6", "space_group": "R3", "property": "effective masses", "method": {"name": "r²SCAN+rVV10 without spin–orbit coupling or phonons, as the bare bands' conductivity masses, averaged over each edge's carriers at 300 K", "program": "The DFT code and BoltzTraP2 26.3.1", "known_error": "We have no test on bands as narrow as its holes', whose masses depend strongly on the functional, and whose real carriers often hop as small polarons, while in our tests the electrons' masses of 12 semiconductors were 8% off HSE06's."}, "notes": ["A carrier's mass is the harmonic mean over directions.", "The distance to the next band is the least at one k-point, among the states within 0.1 eV of the edge.", "A density-of-states mass gives the effective density of states at 300 K, and can lie under the conductivity mass where a band isn't parabolic.", "Spin–orbit coupling on its heavy atoms can change the masses markedly.", "Coordinates of k are in the reciprocal axes of the conventional cell.", "The remaining notes are on the crystal's structure and ground state.", "The gap of a halide in r²SCAN+rVV10 is typically 25 to 35% too narrow, by our tests."], "structure": {"cell": {"a": 8.107, "c": 20.812}, "sites": [["Cs", "3a", 0, 0, 0], ["K", "3a", 0, 0, 0.2009], ["K", "3a", 0, 0, 0.7248], ["Tl", "3a", 0, 0, 0.522], ["Br", "9b", 0.0597, 0.3733, 0.1144], ["Br", "9b", 0.0831, 0.7012, 0.2716]], "relaxed_in": "r²SCAN+rVV10", "starting_structure": "a calculated one from the Alexandria database"}, "values": {"electron_mass_mₑ": 1.8, "electron_masses_by_direction_mₑ": {"in the ab plane": 1.8, "along c": 1.7}, "electron_density_of_states_mass_mₑ": 1.4, "effective_density_of_conduction_states_at_300_K_per_cm3": 4.1e+19, "conduction_bottom_at": "Γ", "distance_to_the_next_conduction_band_eV": 3.38, "hole_mass_mₑ": 15, "hole_masses_by_direction_mₑ": {"in the ab plane": 17, "along c": 13}, "hole_density_of_states_mass_mₑ": 22, "effective_density_of_valence_states_at_300_K_per_cm3": 2.6e+21, "valence_top_at": "zone-boundary point k = (0.5, 0, 0.5)", "distance_to_the_next_valence_band_eV": 0.0}, "ground_state": {"method": "r²SCAN+rVV10", "program": "dft", "energy_above_hull_meV_per_atom": 67, "magnetic_order": "none"}, "run_times": {"this_property": ["r²SCAN+rVV10 single point with band energies (10 atoms, 3×3×3 k-mesh, bands at 23 k-points): 24 s on 4 vCPUs (Intel Xeon).", "r²SCAN+rVV10 single point with band energies, 4 runs (10 atoms, 3×3×3 k-mesh): from 13 s (bands at 89 k-points) to 39 s (bands at 320 k-points) on 16 vCPUs (Intel Xeon), summing to 1.7 min.", "BoltzTraP2, band interpolation and Boltzmann transport (10 atoms, 12 bands, 261 irreducible k-points): 7 s on 4 vCPUs (AMD EPYC).", "Together these used 30 vCPU-minutes."]}}